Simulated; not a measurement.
{"series": "Core levels of the products of the adsorption of fluorinating gases on amorphous InGaZnO₄ with 6.9 OH per nm²", "what_changes": "the gas", "about": "These values are gathered from the members' own records, and the series may have further members that aren't given here. A pair of members is compared in the methods that have both. The methods disagree on it if two put it in opposite orders, each by more than any stated margin, and it's otherwise too close to tell if one is within that margin. Signs are counted likewise. A percentage is null where the mean size is within the margin. Agreement between methods doesn't show that they're right.", "quantities": [{"quantity": "F 1s binding energy from the clean face's vacuum level, in eV", "methods_and_checks": ["Plane-wave PAW DFT in VASP 6.6.1, as the difference of total energies with and without a core hole, corrected on a surface for the hole's periodic images. Each functional takes the same structure, which r²SCAN+rVV10 in our DFT code relaxed, mostly from a learned potential's proposal. Each element's binding energies are tied to one measured line, so the functionals' agreement on their size shows little, and it's their changes between members that test them. The runs have a frozen core, and on our test molecules r²SCAN's 2p shifts of Al, Si, P and S were on average 6 to 7% larger than all-electron PySCF's, by up to 0.6 eV, and some metals' were off by as large a share or more. A small shift whose initial- and final-state parts nearly cancel can be off by a larger one. A member with unlike atoms of an element gives the sort that its note names. Unless the quantity names an element, that atom can be of another element from one member to the next, as the one that binds comes first. Outside metals each face has its own zero, its vacuum level, so a change of binding energy between faces includes that of their potentials, and spectra wouldn't show it as it stands. Members can differ in their site and coverage, and their own records have the known errors."], "members": [{"member": "HF", "note": "1s of F, bonded to Ga of the surface; its sort is unchecked against measurements", "r²SCAN": 689.21, "HSE06": 689.18, "PBEsol": 689.2}, {"member": "F2", "note": "1s of F, bonded to Ga and Zn of the surface; its sort is unchecked against measurements", "r²SCAN": 688.66, "HSE06": 688.57, "PBEsol": 688.65}, {"member": "NF3", "note": "1s of F, bonded to Zn and Ga of the surface; its sort is unchecked against measurements", "r²SCAN": 689.88, "HSE06": 689.83, "PBEsol": 689.8}, {"member": "ClF3", "note": "1s of F, bonded to In of the surface; the mean of 1 at 687.77 and 1 at 688.26 in r²SCAN; its sort is unchecked against measurements", "r²SCAN": 688.01, "HSE06": 687.94, "PBEsol": 688.02}], "agreement": {"margin": 0.1, "all methods": {"on_each_member's_sign": {"agree": 4, "disagree": 0}, "on_each_pair's_order": {"agree": 6, "disagree": 0}}, "HSE06 against r²SCAN": {"on_each_member's_sign": {"agree": 4, "disagree": 0}, "on_each_pair's_order": {"agree": 6, "disagree": 0}, "mean_difference": -0.06, "mean_absolute_difference_as_percent_of_the_mean_size": 0.0, "mean_absolute_difference_in_changes_between_members_as_percent_of_their_mean_size": 3.2}, "PBEsol against r²SCAN": {"on_each_member's_sign": {"agree": 4, "disagree": 0}, "on_each_pair's_order": {"agree": 6, "disagree": 0}, "mean_difference": -0.0225, "mean_absolute_difference_as_percent_of_the_mean_size": 0.0, "mean_absolute_difference_in_changes_between_members_as_percent_of_their_mean_size": 4.4}}}, {"quantity": "shift of the named atom's line from the free molecule's, in eV", "methods_and_checks": ["Plane-wave PAW DFT in VASP 6.6.1, as the difference of total energies with and without a core hole, corrected on a surface for the hole's periodic images. Each functional takes the same structure, which r²SCAN+rVV10 in our DFT code relaxed, mostly from a learned potential's proposal. Each element's binding energies are tied to one measured line, so the functionals' agreement on their size shows little, and it's their changes between members that test them. The runs have a frozen core, and on our test molecules r²SCAN's 2p shifts of Al, Si, P and S were on average 6 to 7% larger than all-electron PySCF's, by up to 0.6 eV, and some metals' were off by as large a share or more. A small shift whose initial- and final-state parts nearly cancel can be off by a larger one. A member with unlike atoms of an element gives the sort that its note names. Unless the quantity names an element, that atom can be of another element from one member to the next, as the one that binds comes first. Outside metals each face has its own zero, its vacuum level, so a change of binding energy between faces includes that of their potentials, and spectra wouldn't show it as it stands. Members can differ in their site and coverage, and their own records have the known errors."], "members": [{"member": "HF", "note": "1s of F, bonded to Ga of the surface; counted from free HF's F bonded to H; its sort is unchecked against measurements", "r²SCAN": -5.1, "HSE06": -5.13, "PBEsol": -5.1}, {"member": "F2", "note": "1s of F, bonded to Ga and Zn of the surface; counted from free F2's F bonded to F; its sort is unchecked against measurements", "r²SCAN": -8.09, "HSE06": -8.16, "PBEsol": -8.19}, {"member": "NF3", "note": "1s of F, bonded to Zn and Ga of the surface; counted from free NF3's F bonded to N; its sort is unchecked against measurements", "r²SCAN": -4.92, "HSE06": -5.02, "PBEsol": -4.97}], "agreement": {"margin": 0.1, "all methods": {"on_each_member's_sign": {"agree": 3, "disagree": 0}, "on_each_pair's_order": {"agree": 3, "disagree": 0}}, "HSE06 against r²SCAN": {"on_each_member's_sign": {"agree": 3, "disagree": 0}, "on_each_pair's_order": {"agree": 3, "disagree": 0}, "mean_difference": -0.0667, "mean_absolute_difference_as_percent_of_the_mean_size": 1.1, "mean_absolute_difference_in_changes_between_members_as_percent_of_their_mean_size": 2.2}, "PBEsol against r²SCAN": {"on_each_member's_sign": {"agree": 3, "disagree": 0}, "on_each_pair's_order": {"agree": 3, "disagree": 0}, "mean_difference": -0.05, "mean_absolute_difference_as_percent_of_the_mean_size": 0.8, "mean_absolute_difference_in_changes_between_members_as_percent_of_their_mean_size": 3.2}}}, {"quantity": "shift from the substrate's own line, of a surface atom that the species has changed, in eV", "methods_and_checks": ["Plane-wave PAW DFT in VASP 6.6.1, as the difference of total energies with and without a core hole, corrected on a surface for the hole's periodic images. Each functional takes the same structure, which r²SCAN+rVV10 in our DFT code relaxed, mostly from a learned potential's proposal. Each element's binding energies are tied to one measured line, so the functionals' agreement on their size shows little, and it's their changes between members that test them. The runs have a frozen core, and on our test molecules r²SCAN's 2p shifts of Al, Si, P and S were on average 6 to 7% larger than all-electron PySCF's, by up to 0.6 eV, and some metals' were off by as large a share or more. A small shift whose initial- and final-state parts nearly cancel can be off by a larger one. A member with unlike atoms of an element gives the sort that its note names. Unless the quantity names an element, that atom can be of another element from one member to the next, as the one that binds comes first. Outside metals each face has its own zero, its vacuum level, so a change of binding energy between faces includes that of their potentials, and spectra wouldn't show it as it stands. Members can differ in their site and coverage, and their own records have the known errors."], "members": [{"member": "HF", "note": "2p3/2 of surface Ga bonded to 3 O, and to F of the species; its sort is unchecked against measurements", "r²SCAN": 0.64, "HSE06": 0.67, "PBEsol": 0.63}, {"member": "F2", "note": "2p3/2 of surface Zn bonded to 4 O, and to F of the species; its sort is unchecked against measurements", "r²SCAN": 0.34, "HSE06": 0.36, "PBEsol": 0.3}, {"member": "ClF3", "note": "3d5/2 of surface In bonded to 4 O, and to 2 F of the species; its sort is unchecked against measurements", "r²SCAN": 0.33, "HSE06": 0.33, "PBEsol": 0.33}], "agreement": {"margin": 0.1, "all methods": {"on_each_member's_sign": {"agree": 3, "disagree": 0}, "on_each_pair's_order": {"agree": 2, "disagree": 0, "too_close_to_tell": 1}}, "HSE06 against r²SCAN": {"on_each_member's_sign": {"agree": 3, "disagree": 0}, "on_each_pair's_order": {"agree": 2, "disagree": 0, "too_close_to_tell": 1}, "mean_difference": 0.0167, "mean_absolute_difference_as_percent_of_the_mean_size": 3.8, "mean_absolute_difference_in_changes_between_members_as_percent_of_their_mean_size": 9.7}, "PBEsol against r²SCAN": {"on_each_member's_sign": {"agree": 3, "disagree": 0}, "on_each_pair's_order": {"agree": 2, "disagree": 0, "too_close_to_tell": 1}, "mean_difference": -0.0167, "mean_absolute_difference_as_percent_of_the_mean_size": 3.8, "mean_absolute_difference_in_changes_between_members_as_percent_of_their_mean_size": 12.9}}}]}